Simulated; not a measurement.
{"formula": "Zr5FeRh2", "space_group": "Pbam", "property": "Bader charges", "method": {"name": "r²SCAN, with Bader's analysis of the density", "program": "our DFT code", "known_error": "In our tests on over 100 crystals, our DFT code's and VASP's mean charges of an element differed by 0.01 e in the median, and by about 0.3 e at most, in perchlorates, where our DFT code's match a calculation with all the electrons."}, "notes": ["Sites are numbered by element in the order of the structure's list, and are given only where an element's atoms differ by 0.05 e or more.", "A Bader charge is not an oxidation state: in a salt it's usually smaller, and in an alloy it also counts how the atoms share the space.", "Our own script averages the atoms' charges, and gives any maximum of the density on a bond between two like atoms of a non-metal or metalloid to those atoms.", "Electrons between the atoms, as in an electride, count as an atom's unless the density has a maximum there.", "The remaining notes are on the crystal's structure and ground state.", "r²SCAN puts the magnetic metals Cr, Fe and Co too low in energy beside many of their compounds, so one that has been made can seem unstable, most of all where that element is among its competing phases."], "structure": {"cell": {"a": 7.066, "b": 10.21, "c": 4.269}, "sites": [["Zr", "2a", 0, 0, 0], ["Zr", "4g", 0.1478, 0.2982, 0], ["Zr", "4h", 0.1806, 0.5837, 0.5], ["Fe", "2c", 0, 0.5, 0], ["Rh", "4h", 0.073, 0.8487, 0.5]], "relaxed_in": "r²SCAN", "starting_structure": "a calculated one from the Alexandria database"}, "values": {"mean_charges_e": {"Zr": 1.27, "Fe": -2.1, "Rh": -2.12}, "charges_of_unlike_sites_e": {"Zr1": 1.2, "Zr2": 1.26, "Zr3": 1.31}, "mean_basin_volumes_Å3": {"Zr": 15.8, "Fe": 22.5, "Rh": 26.1}}, "ground_state": {"method": "r²SCAN", "program": "our DFT code", "energy_above_hull_meV_per_atom": 110, "magnetic_order": "none"}, "run_times": {"this_property": ["Our DFT code, r²SCAN single point with Bader charges (16 atoms, 288 k-points): 36 s on 16 vCPUs (Intel Xeon)."]}}